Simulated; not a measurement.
{"formula": "Zr4Os2N", "space_group": "Fd-3m", "property": "optical response and colour of a metal", "method": {"name": "r²SCAN", "program": "dft", "known_error": "In our tests on 21 metals, its reflectance near 633 nm missed the measured one by 4 percentage points in the median, but by 19 to 28 in copper, TiN and AuAl₂, and in an earlier test by 38 in VN."}, "notes": ["The spectrum is that of independent particles, without local fields or spin–orbit coupling. The free electrons' damping isn't calculated, but taken as 0.1 eV. The transitions between bands are smeared by 0.1 eV, and their lifetimes, which would smooth peaks and dips, are left out.", "A reflectance is a flat surface's at normal incidence, and the colour is that of its mirror reflection in daylight. They and ε are means over polarisations. The film is free-standing and has that mean ε, and the sunlight is AM1.5G. The sphere is far smaller than the wavelength, and a value for a range is a mean over photon energy.", "The lowest plasmon is taken as the first energy at which ε₁ rises through zero with an ε₂ under 2, or under 5 if that zero is sharp. The strongest peak of energy loss can lie far higher. Over 8 eV ε₁ often grazes zero, so the plasmon can be many eV wide, and another zero could have counted. Its energy hasn't been tested against measurement."], "values": {"unscreened_plasma_energy_of_free_electrons_eV": 1.61, "lowest_plasmon_eV": 15.42, "interband_onset_eV": null, "reflectance_percent": {"450 nm": 52, "550 nm": 57, "633 nm": 55, "650 nm": 56}, "permittivity_at_633_nm": {"ε1": 4.0, "ε2": 26}, "interband_ε2": {"0.5 eV": 61, "0.75 eV": 43, "1 eV": 46, "1.25 eV": 33, "1.5 eV": 37, "2 eV": 26, "3 eV": 17, "5 eV": 11}, "colour_CIELAB": {"L*": 80, "a*": -2, "b*": 4, "C*": 5}, "sunlight_absorbed_by_an_opaque_piece_percent": 42, "daylight_through_a_10_nm_film_percent": 17, "absorption_of_a_small_sphere_in_water_um2_per_um3": {"400 to 700 nm": 12, "700 to 1350 nm": 3.7}, "mean_interband_ε2_from_800_to_2500_nm": 42}, "structure": {"origin_choice": 2, "cell": {"a": 12.39}, "sites": [["Zr", "16c", 0, 0, 0], ["Zr", "48f", 0.4399, 0.125, 0.125], ["Os", "32e", 0.2113, 0.2113, 0.2113], ["N", "16d", 0.5, 0.5, 0.5]], "relaxed_in": "r²SCAN", "starting_structure": "a calculated one from the Materials Project"}, "ground_state": {"method": "r²SCAN", "program": "dft", "energy_above_hull_meV_per_atom": 32, "magnetic_order": "none"}, "notes_on_the_results": {"notes": ["The mean ε₁ first rises through zero at 0.52 eV, but with an ε₂ of 59 that is too damped to count as a plasmon. The lowest zero that is sharp, or has little loss, is the plasmon at 15.42 eV.", "The mean ε₂ of the transitions between bands is already over 1 at 0.3 eV, the lowest energy that is looked at, so no onset is given. A clear window, in which it stays under 1 just above the plasmon, is looked for only where the plasmon lies under 5 eV.", "The absorption of a small sphere of it in water has no strong, clear peak between 0.5 and 5 eV, but rises to 49 μm² per μm³ by 5 eV. The sphere's plasmon needs ε₁ near −3.5 and a small ε₂.", "The remaining notes are on the crystal's structure and ground state.", "Spin–orbit coupling takes the ground state's density of states at the Fermi level from 0.33 to 0.41 per eV per atom."]}, "run_times": {"this_property": ["r²SCAN single point with independent-particle optics (28 atoms, 5×5×5 k-mesh, 430 bands, k·p interpolation between the k-points): 3.4 min on 4 vCPUs (Intel Xeon)."]}}